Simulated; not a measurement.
{"formula": "ZrGeTe4", "space_group": "Cmc2_1", "property": "each d shell's own U and V, and the gap and moments with them", "method": {"name": "linear response for U and V in r²SCAN, starting from the crystal as relaxed in r²SCAN+rVV10", "program": "dft", "settings": {"element": "Zr"}, "run_in": "r²SCAN+U+V", "as_run": ["The DFT code calculated U and V by linear response in r²SCAN, without spin and with no atom moved, and repeated that until they were self-consistent."], "by_quantity": ["band gap: r²SCAN with its own U and V"], "in_general": "U, the repulsion within a d shell, and V, that with the ligands' p shells, come from their occupations' response to shifted levels, self-consistently in r²SCAN, on the ground state's structure and magnetic order. A U belongs to its functional and orbitals, here the 2+ ions'. Gaps missed measured ones by 0.4 eV on average in chlorides, bromides and chalcogenides, and 1 in oxides. MnF₂'s is over 3 eV too narrow. The DFT code calculates the states, their responses and each U and V. Our own scripts take means, gaps and orbitals' shares from its outputs, and the middle of any V that it gives only as a range.", "caveats": ["U and V are calculated, but the orbitals on which they act were chosen here partly for giving gaps nearer to some measured ones, perhaps including this crystal's."]}, "notes": ["The DFT code calculated U and V by linear response in r²SCAN, without spin and with no atom moved, and repeated that until they were self-consistent."], "values": {"mean_U_by_linear_response_in_r²SCAN_in_eV": 2.98, "mean_V_to_the_ligands_by_linear_response_in_r²SCAN_in_eV": 0.25, "band_gap_by_r²SCAN+U+V_in_eV": 0.69, "band_gap_by_r²SCAN+U_with_its_own_U_and_no_V_in_eV": 0.67, "largest_moment_of_an_atom_by_r²SCAN+U+V_in_μB": 0}, "structure": {"cell": {"a": 4.007, "b": 16.194, "c": 11.078}, "sites": [["Zr", "4a", 0, 0.1529, 0], ["Ge", "4a", 0, 0.2716, 0.1911], ["Te", "4a", 0, 0.1208, 0.7264], ["Te", "4a", 0, 0.2217, 0.4233], ["Te", "4a", 0, 0.3994, 0.6859], ["Te", "4a", 0, 0.4815, 0.4698]], "relaxed_in": "r²SCAN+rVV10", "starting_structure": "a measured one from the Crystallography Open Database"}, "notes_on_the_results": {"notes": ["U: Zr 2.98 eV. V: Zr–Te 0.21 to 0.30 eV at 2.98 Å and 0.26 eV at 3.07 Å, with 0.23 eV at lengths between.", "Raising the d levels of one Zr atom drives electrons out of its shell at 0.693 per eV with the potential held, and at 0.232 once the other electrons have responded. U is roughly the difference of those two rates' reciprocals.", "Occupations of the natural d orbitals, out of 1: Zr, 2.48 electrons, 0.32, 0.29, 0.27, 0.25, 0.10 of each spin.", "Band gap: U and V give 0.69 eV, the same U alone gives 0.67 eV, and plain r²SCAN gives 0.49 eV.", "Within 0.3 eV of the k-mesh's band edges, the valence band is 76% Te p and 13% Zr d, and the conduction band 49% Te p, 29% Zr d and 22% other orbitals. Here d is counted on the 2+ ions' orbitals, and the other orbitals are all the rest, such as s bands and the other cations' empty shells."]}, "run_times": {"this_calculation": ["r²SCAN+U+V self-consistent Hubbard parameters by DFPT with ground states and bands (12 atoms, 6 k-points, 6-point q-mesh): 4.5 min on 16 vCPUs (AMD EPYC)."]}}